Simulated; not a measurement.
{"formula": "Na2SnGeO4", "space_group": "Pmn2_1", "property": "relaxed structure and formation energy", "method": {"name": "r²SCAN", "program": "dft", "known_error": "On oxides and halides in our tests, it missed measured formation enthalpies by 0.07 eV per atom and volumes by 1% on average. Its competing phases and elements may have used any of our builds. Put on one zero, their energies agreed within 0.13 meV per atom in nine of ten, but about one magnetic run in fifty ended in another state."}, "notes": ["A learned potential took the relaxation's first steps, and DFT finished it. No distortion of lower symmetry was looked for, except any that an order of spins or orbitals brings, so the crystal may be unstable against one.", "The values with spin–orbit coupling rest on a further run, with no atom moved. All the others leave it out.", "The hull is built from a list of measured and predicted phases of these elements, in the same method. Most of those were relaxed by a learned potential and then loosely by DFT, which in a few left the potential's cell as it was.", "A label such as O1 counts that element's sites, in the structure's order.", "The formation energy is relative to bcc Na, grey Sn, diamond Ge and O₂ molecules.", "Our list of phases has no other structure of this formula, so none was compared.", "The gap in r²SCAN is typically 20 to 30% too narrow, by our tests."], "values": {"formation_energy_eV_per_atom": -1.769, "energy_above_hull_meV_per_atom": 43, "cohesive_energy_eV_per_atom": 4.35, "band_gap_eV": 3.24, "gap_is_direct": false, "least_direct_gap_eV": 3.3, "density_g_per_cm3": 4.29, "volume_Å3_per_atom": 14.59, "magnetic_order": "none", "formation_energy_with_spin_orbit_eV_per_atom": -1.766, "band_gap_with_spin_orbit_eV": 3.22, "least_direct_gap_with_spin_orbit_eV": 3.27, "dimensions_of_bonding": 3, "is_polar": true, "nearest_neighbours_Å": {"Ge–O": 1.75, "Sn–O": 2.06, "Na–O": 2.36}, "neighbours": {"Na": "5 O (4 at 2.36 to 2.40 and 1 at 2.76 Å)", "Sn": "4 O (1 at 2.06, 1 at 2.09 and 2 at 2.39 Å, the nearest two 90° apart) [SnO₄, with angles of 90, 95, 96 and 164°]", "Ge": "4 O (2 at 1.75, 1 at 1.79 and 1 at 1.80 Å) [GeO₄ tetrahedron, angles 103 to 117°]", "O1": "1 Ge at 1.80 Å, 1 Sn at 2.06 Å (Ge–O–Sn 118°) and 2 Na at 2.36 Å", "O2": "1 Ge at 1.79 Å, 1 Sn at 2.09 Å (Ge–O–Sn 131°) and 2 Na at 2.37 Å", "O3": "1 Ge at 1.75 Å, 1 Sn at 2.39 Å and 3 Na (2 at 2.40 and 1 at 2.76 Å)"}, "shortest_distances_of_other_pairs_Å": {"Na–Ge": 3.19, "Na–Sn": 3.19, "Sn–Ge": 3.31, "Na–Na": 3.34}, "lowest_mixture_of_other_formulas": [{"formula": "Na2GeO3", "space_group": "Cmc2_1", "share_of_atoms": 0.75, "formation_energy_eV_per_atom": -1.948, "structure_is_from": "the Materials Project"}, {"formula": "SnO2", "space_group": "P4_2/mnm", "share_of_atoms": 0.188, "formation_energy_eV_per_atom": -1.869, "structure_is_from": "the Materials Project"}, {"formula": "Sn", "share_of_atoms": 0.062}], "energy_above_that_mixture_meV_per_atom": 43}, "structure": {"cell": {"a": 7.708, "b": 5.934, "c": 5.104}, "sites": [["Na", "4b", 0.237, 0.1806, 0], ["Sn", "2a", 0, 0.7398, 0.0022], ["Ge", "2a", 0, 0.3566, 0.5314], ["O", "2a", 0, 0.4103, 0.878], ["O", "2a", 0, 0.6331, 0.3925], ["O", "4b", 0.193, 0.213, 0.4643]], "relaxed_in": "r²SCAN", "before_relaxation": {"source": "a calculated one from the Alexandria database", "space_group": "Pmn2_1", "cell": {"a": 7.802, "b": 6.047, "c": 5.222}, "sites": [["Na", "4b", 0.2395, 0.1794, 0], ["Sn", "2a", 0, 0.727, 0.0006], ["Ge", "2a", 0, 0.3503, 0.5277], ["O", "2a", 0, 0.3983, 0.8727], ["O", "2a", 0, 0.6266, 0.3923], ["O", "4b", 0.1929, 0.2085, 0.4581]]}}, "notes_on_the_results": {"notes": ["Through its 5 O, Na shares edges with 2 Na, 1 Sn and 1 Ge, and corners with 4 Na (Na–O–Na 101 to 163°), 3 Sn and 3 Ge. Through its 4 O, Sn shares edges with 2 Na, and corners with 6 Na and 4 Ge. Through its 4 O, Ge shares edges with 2 Na, and corners with 6 Na and 4 Sn.", "No moments survive from a start with parallel spins.", "The band gap is indirect, from a point near k = (0.5, 0.47, 0.33) to a point near k = (0.38, 0.5, 0.02). The least direct gap lies at a point near k = (0.42, 0.5, 0). Here k is in the reciprocal axes of the conventional cell."]}, "run_times": {"relaxation_and_ground_state": ["The learned potential PET-MAD, first guess at the structure, which DFT may not use (16 atoms): 19 s on 4 vCPUs (AMD EPYC).", "r²SCAN single point, 3 runs (16 atoms): from 13 s (24 k-points) to 44 s (160 k-points) on 4 vCPUs (Intel Xeon), summing to 93 s.", "r²SCAN relaxation (16 atoms, 54 k-points, 7 steps): 42 s on 4 vCPUs (Intel Xeon).", "r²SCAN single point with band energies (16 atoms, 54 k-points, bands at 73 k-points): 14 s on 16 vCPUs (Intel Xeon).", "r²SCAN single point with band energies, 2 runs (16 atoms, 54 k-points): 31 s (bands at 27 k-points) and 32 s (bands at 29 k-points) on 4 vCPUs (Intel Xeon).", "r²SCAN+SOC single point with band energies (16 atoms, 24 k-points, bands at 13 k-points): 20 s on 16 vCPUs (Intel Xeon).", "Together these used 24 vCPU-minutes."]}}